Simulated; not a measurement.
{"formula": "AuSc4N3", "space_group": "P6_3/mmc", "property": "band gap", "method": {"name": "HSE06, without phonons or spin–orbit coupling", "program": "dft", "known_error": "In our tests HSE06 left no gap in two magnets that are measured to have one of about 1 eV or more."}, "notes": ["The calculation keeps the crystal's symmetry, so it could miss a gap that needs orbitals or charges to order, or atoms to pair."], "caution": "The crystal's structure or ground state is in some doubt; see the notes after the results.", "values": {"band_gap_eV": 0.0}, "structure": {"cell": {"a": 3.206, "c": 24.328}, "sites": [["Au", "2c", "1/3", "2/3", 0.25], ["Sc", "4e", 0, 0, 0.1564], ["Sc", "4f", "1/3", "2/3", 0.0518], ["N", "2a", 0, 0, 0], ["N", "4f", "1/3", "2/3", 0.6085]], "relaxed_in": "r²SCAN", "starting_structure": "a calculated one from the Open Quantum Materials Database"}, "ground_state": {"method": "r²SCAN", "program": "dft", "energy_above_hull_meV_per_atom": 83, "band_gap_eV": 0.0, "band_gap_with_spin_orbit_eV": 0.0, "magnetic_order": "ferromagnetic", "kind_of_order_is_decided_in_this_method": false}, "notes_on_the_results": {"notes": ["Neither spin has a gap at the Fermi level in HSE06.", "The remaining notes are on the crystal's structure and ground state.", "The magnetic order is undecided, since a rougher run with opposed spins, which are slight within the atomic spheres, ended near or below parallel spins and wasn't followed up. DFT often gives a metal weak moments that the real one lacks, so this one's may not be real."]}, "run_times": {"this_property": ["HSE06 single point with band energies (16 atoms, 162 k-points, bands at 8 k-points, spin-polarised): 2.1 min on 16 vCPUs (AMD EPYC)."]}}